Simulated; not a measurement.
{"formula": "K2Pb3(CO3)3F2", "space_group": "P6_3/mmc", "property": "large polarons", "method": {"name": "r²SCAN+rVV10, by Fröhlich's model and Feynman's solution of it, from the band masses, the Born charges and the vibrations at Γ, with the response to a field in r²SCAN", "program": "dft", "known_error": "In our tests on six simple semiconductors and halides, the electrons' coupling lay within 20% of the value that follows from measurements in five (listed by Devreese, arXiv:cond-mat/0004497) and was half of it in CuCl (whose measured phonon we took from memory), and holes, edges of d or f bands and compounds of Pb, Bi or Po weren't tested."}, "notes": ["Spin–orbit coupling is left out. Where an edge is made of the levels of Pb, other than s levels, it can change that carrier's mass severalfold, and the other values change with the mass.", "Masses are in electron masses, at the polar phonons' energy from each band edge, and α is the Fröhlich coupling. The model leaves out short-range forces, which can trap a carrier whatever its α.", "Here k is in the reciprocal vectors of the cell that is given.", "The remaining notes are on the crystal's structure and ground state.", "The gap in r²SCAN+rVV10 is typically 20 to 30% too narrow, by our tests.", "With spin–orbit coupling a gap in r²SCAN+rVV10 is usually too narrow, so it needn't be nearer the real one than the gap without."], "caution": "Some of these results are doubtful; see the notes after them.", "structure": {"cell": {"a": 5.272, "c": 23.001}, "sites": [["K", "4f", "1/3", "2/3", 0.6533], ["Pb", "2c", "1/3", "2/3", 0.25], ["Pb", "4f", "1/3", "2/3", 0.0463], ["C", "2b", 0, 0, 0.25], ["C", "4e", 0, 0, 0.0649], ["O", "6h", 0.8589, 0.7178, 0.25], ["O", "12k", 0.1411, 0.2822, 0.5646], ["F", "4f", "1/3", "2/3", 0.1451]], "relaxed_in": "r²SCAN+rVV10", "starting_structure": "a measured one from the Crystallography Open Database"}, "values": {"electron_frohlich_coupling": 4.02, "electron_polaron_binding_meV": 156, "electron_polaron_mass_m_e": 1.7, "hole_frohlich_coupling": 8.08, "hole_polaron_binding_meV": null, "hole_polaron_mass_m_e": null, "mean_longitudinal_polar_phonon_meV": 37}, "ground_state": {"method": "r²SCAN+rVV10", "program": "dft", "energy_above_hull_meV_per_atom": 2, "magnetic_order": "none"}, "notes_on_the_results": {"notes": ["ε∞ is 3.38 and ε₀ is 24.8, and 1/ε∞ − 1/ε₀, as a mean over directions, is 0.252. The longitudinal polar modes that screen most lie between 20 and 86 meV. One mean stands for them only roughly.", "Electrons, at Γ: the conductivity mass is 0.59, and α uses ⟨√m⟩² = 0.62. Summed over the polar modes, α is 4.02, and with a mean phonon of 37 meV the length √(ħ/2mω) is 12.9 Å. The polaron is bound by 156 meV, and its mass is 1.7.", "Holes, at a point near k = (0.34, 0.3, 0): the conductivity mass is 1.5, and α uses ⟨√m⟩² = 2.5, over 2 bands. Summed over the polar modes, α is 8.08, and with a mean phonon of 37 meV the length √(ħ/2mω) is 6.4 Å. The polaron is bound by 361 meV, and its mass is 330. With the band's anisotropy, the coupling is taken to add to the polaron's mass as α = 11.34 would in a round band. The bands' mixing, which is left out, would make the polaron heavier. By direction and band, the masses run from about 0.66 to 35 or more, so one mass stands for them only roughly. The polaron's binding and mass count as no value, since so strongly coupled a carrier may well trap itself and hop, which a large polaron's model doesn't describe.", "The remaining notes are on the crystal's structure and ground state.", "The ground state's band edges weren't searched for again with spin–orbit coupling, so its gap with that may be too wide."]}, "run_times": {"this_property": ["r²SCAN+rVV10 finite-difference Γ-point phonons with their ground state (38 atoms, 25 k-points): 2.2 min on 16 vCPUs (AMD EPYC).", "r²SCAN DFPT permittivity and Born charges with their ground state (38 atoms, 25 k-points, further k-points of its own for the field's response): 44 s on 16 vCPUs (AMD EPYC).", "r²SCAN+rVV10 single point with band energies, 2 runs (38 atoms, 25 k-points): 17 s (bands at 42 k-points) and 46 s (bands at 197 k-points) on 16 vCPUs (AMD EPYC).", "r²SCAN+rVV10 single point with band energies (38 atoms, 25 k-points, bands at 1 k-point): 13 s on 4 vCPUs (AMD EPYC).", "Together these used 65 vCPU-minutes."]}}